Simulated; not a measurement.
{"formula": "BaAg2GaF8", "space_group": "P-1", "property": "Bader charges", "method": {"name": "r²SCAN, with Bader's analysis of the density", "program": "our DFT code", "known_error": "In our tests on over 100 crystals, our DFT code's and VASP's mean charges of an element differed by 0.01 e in the median, and by about 0.3 e at most, in perchlorates, where our DFT code's match a calculation with all the electrons."}, "notes": ["Sites are numbered by element in the order of the structure's list, and are given only where an element's atoms differ by 0.05 e or more.", "A Bader charge is not an oxidation state: in a salt it's usually smaller, and in an alloy it also counts how the atoms share the space.", "Our own script averages the atoms' charges, and gives any maximum of the density on a bond between two like atoms of a non-metal or metalloid to those atoms.", "The remaining notes are on the crystal's structure and ground state.", "r²SCAN can choose the wrong magnetic order, or give one to a crystal that really has none."], "caution": "The crystal's structure or ground state is in some doubt; see the notes after the results.", "values": {"mean_charges_e": {"Ag": 1.05, "Ba": 1.74, "Ga": 2.19, "F": -0.75}, "charges_of_unlike_sites_e": {"F1": -0.79, "F2": -0.77, "F3": -0.73, "F4": -0.73}, "mean_basin_volumes_Å3": {"Ag": 18.1, "Ba": 24.8, "Ga": 6.5, "F": 14.0}}, "structure": {"cell": {"a": 4.735, "b": 5.32, "c": 7.274, "alpha": 99.31, "beta": 94.76, "gamma": 90.19}, "sites": [["Ag", "2i", 0.4461, 0.4751, 0.7384], ["Ba", "1a", 0, 0, 0], ["Ga", "1b", 0, 0, 0.5], ["F", "2i", 0.1003, 0.7563, 0.292], ["F", "2i", 0.1949, 0.8284, 0.6783], ["F", "2i", 0.3125, 0.2162, 0.4824], ["F", "2i", 0.4765, 0.2619, -0.0019]], "relaxed_in": "r²SCAN", "starting_structure": "a calculated one from the Alexandria database"}, "ground_state": {"method": "r²SCAN", "program": "our DFT code", "energy_above_hull_meV_per_atom": 77, "magnetic_order": "antiferromagnetic", "kind_of_order_is_decided_in_this_method": false}, "notes_on_the_results": {"notes": ["The remaining notes are on the crystal's structure and ground state.", "Started from a learned potential's guess instead, DFT relaxes the crystal into another form, with space group P-1 and 13.76 Å³ per atom, which is 10 meV per atom lower, and which the energy above the hull doesn't count.", "The magnetic order is undecided, since the lowest states are too close to rank with confidence.", "The gap depends on the order: in r²SCAN and on the same k-points, another state, with a net moment of 1.0 μB per formula unit, has a gap that is 0.13 eV narrower.", "Without a U, the gap in r²SCAN of a compound with moments on an open d shell can be several times too narrow."]}, "run_times": {"this_property": ["Our DFT code, r²SCAN single point with Bader charges (24 atoms, 120 k-points, spin-polarised): 68 s on 16 vCPUs (AMD EPYC)."]}}